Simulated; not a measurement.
{"formula": "TlYS2", "space_group": "R-3m", "property": "band gap under pressure", "method": {"name": "r²SCAN+rVV10, from cells of slightly less and more volume with the shape and atoms relaxed, at 0 K", "program": "dft", "known_error": "In our tests of r²SCAN on nine mostly stiff crystals without moments, the gap's dE/d ln V was on average 1.0 eV from the measured one and its dE/dP 7 meV per GPa, though a soft crystal's error per GPa can be many times that."}, "notes": ["The slopes leave out spin–orbit coupling, which can change them.", "The remaining notes are on the crystal's structure and ground state.", "The gap in r²SCAN+rVV10 is typically 20 to 30% too narrow, by our tests.", "With spin–orbit coupling a gap in r²SCAN+rVV10 is usually too narrow, so it needn't be nearer the real one than the gap without."], "caution": "Some of these results are doubtful; see the notes after them.", "values": {"gap_slope_with_pressure_meV_per_GPa": -14.3, "gap_slope_with_log_volume_eV": 0.75, "least_direct_gap_slope_with_log_volume_eV": null, "hydrostatic_bulk_modulus_GPa": 52.5}, "structure": {"cell": {"a": 3.994, "c": 22.37}, "sites": [["Tl", "3a", 0, 0, 0], ["Y", "3b", 0, 0, 0.5], ["S", "6c", 0, 0, 0.2334]], "relaxed_in": "r²SCAN+rVV10", "starting_structure": "a calculated one from the Materials Project"}, "ground_state": {"method": "r²SCAN+rVV10", "program": "dft", "energy_above_hull_meV_per_atom": 0, "band_gap_eV": 1.73, "band_gap_with_spin_orbit_eV": 1.59, "magnetic_order": "none"}, "notes_on_the_results": {"notes": ["With 2% less and more volume (steps of 0.02 in ln V), and the shape and atoms relaxed, the pressure changes by +1.09 and −1.01 GPa, which is a bulk modulus of 52.5 GPa. Each 1% of volume changes a by 0.34% and c by 0.33%.", "The r²SCAN+rVV10 gap changes by −17 meV when squeezed and by +13 meV when stretched, so dE/d ln V is 0.75 eV and dE/dP is −14.3 meV per GPa.", "The least direct gap changes by −93 meV when squeezed and by +62 meV when stretched. Those make no single slope. The squeezed side alone gives a dE/d ln V of 4.63 eV and the stretched side 3.11, and neither counts as a result.", "A slope of under 1 eV in the volume is within the method's error, so even its sign is unsure.", "The remaining notes are on the crystal's structure and ground state.", "An estimate puts this formula's other structure higher. It rests on a stored DFT result in the DFT code's r²SCAN, shifted by a fit to the scale of the DFT code's r²SCAN+rVV10. Only the shift depends on a structure that a learned potential relaxed."]}, "run_times": {"this_property": ["r²SCAN+rVV10 relaxation in a fixed cell, 5 runs (4 atoms, 400 k-points): from 7 s (1 step) to 13 s (3 steps) on 4 vCPUs (AMD EPYC), summing to 45 s.", "r²SCAN+rVV10 single point with band energies, 3 runs (4 atoms, 100 k-points): from 6 s (bands at 39 k-points) to 8 s (bands at 46 k-points) on 4 vCPUs (AMD EPYC), summing to 21 s.", "Together these used 4.4 vCPU-minutes."]}}